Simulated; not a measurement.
{"formula": "ZnIn2O4", "space_group": "Pnma", "property": "infrared spectrum", "method": {"name": "r²SCAN, from the harmonic vibrations at Γ and the Born charges", "program": "dft", "known_error": "In our tests of r²SCAN on 200 measured infrared and Raman lines of 41 crystals, half of the frequencies were within 1.6% and nine in ten within 7%, soft ones worst, but no intensity was compared with a measurement."}, "notes": ["By symmetry, the optical modes are 14Ag + 7B1g + 14B2g + 7B3g, seen in Raman spectra alone; 13B1u + 6B2u + 13B3u, seen in infrared spectra alone; and 7Au, seen in neither.", "Only a few kinds of bond are examined in naming a mode's motion, so it may also stretch others.", "The lines are at their harmonic, transverse frequencies. Stability away from Γ wasn't calculated. Intensities are areas, averaged over directions and for a mole of the formula as it's written. A relative one has the largest as 100, and is null where symmetry forbids the line. Brackets give the direction of the field that is absorbed. Only the main shares of the kinetic energy are given.", "The remaining notes are on the crystal's structure and ground state.", "The gap of an oxide of Zn, Cd, In or tetravalent Sn in r²SCAN is often half the real one."], "caution": "Some of these results are doubtful; see the notes after them.", "structure": {"cell": {"a": 10.41, "b": 3.284, "c": 10.536}, "sites": [["Zn", "4c", 0.1307, 0.25, 0.0833], ["In", "4c", 0.1115, 0.25, 0.4178], ["In", "4c", 0.139, 0.25, 0.7852], ["O", "4c", 0.0244, 0.25, 0.6132], ["O", "4c", 0.2261, 0.25, 0.2425], ["O", "4c", 0.261, 0.25, 0.9615], ["O", "4c", 0.4591, 0.25, 0.3746]], "relaxed_in": "r²SCAN", "starting_structure": "a calculated one from the Alexandria database"}, "values": {"infrared_active_lines": 32, "strongest_line_cm-1": 363, "its_intensity_km_per_mol": 928, "total_intensity_km_per_mol": 4127, "highest_polar_longitudinal_frequency_cm-1": 732, "lines": [{"frequency_cm-1": 46, "symmetry": "B1g", "relative_intensity": null, "raman_active": true, "kinetic_energy": "In 56%, Zn 29%"}, {"frequency_cm-1": 47, "symmetry": "Au", "relative_intensity": null, "raman_active": false, "kinetic_energy": "In 78%, O 20%"}, {"frequency_cm-1": 69, "symmetry": "B3g", "relative_intensity": null, "raman_active": true, "kinetic_energy": "In 63%, Zn 24%"}, {"frequency_cm-1": 73, "symmetry": "Ag", "relative_intensity": null, "raman_active": true, "kinetic_energy": "In 46%, Zn 44%"}, {"frequency_cm-1": 77, "symmetry": "B3g", "relative_intensity": null, "raman_active": true, "kinetic_energy": "Zn 70%, In 23%", "motion": "shifts ZnO₃ groups"}, {"frequency_cm-1": 81, "symmetry": "Au", "relative_intensity": null, "raman_active": false, "kinetic_energy": "Zn 86%", "motion": "shifts ZnO₃ groups"}, {"frequency_cm-1": 90, "symmetry": "B1u (∥ c)", "relative_intensity": 3, "raman_active": false, "kinetic_energy": "In 68%, O 17%, Zn 15%"}, {"frequency_cm-1": 90, "symmetry": "B1g", "relative_intensity": null, "raman_active": true, "kinetic_energy": "Zn 62%, In 31%"}, {"frequency_cm-1": 91, "symmetry": "B2u (∥ b)", "relative_intensity": 0, "raman_active": false, "kinetic_energy": "Zn 81%, In 17%"}, {"frequency_cm-1": 94, "symmetry": "B3u (∥ a)", "relative_intensity": 0, "raman_active": false, "kinetic_energy": "In 70%, O 22%"}, {"frequency_cm-1": 95, "symmetry": "B2g", "relative_intensity": null, "raman_active": true, "kinetic_energy": "In 75%"}, {"frequency_cm-1": 96, "symmetry": "Ag", "relative_intensity": null, "raman_active": true, "kinetic_energy": "In 69%, Zn 16%"}, {"frequency_cm-1": 97, "symmetry": "Au", "relative_intensity": null, "raman_active": false, "kinetic_energy": "In 75%"}, {"frequency_cm-1": 108, "symmetry": "B3u (∥ a)", "relative_intensity": 0, "raman_active": false, "kinetic_energy": "In 68%, Zn 26%"}, {"frequency_cm-1": 109, "symmetry": "Ag", "relative_intensity": null, "raman_active": true, "kinetic_energy": "In 89%"}, {"frequency_cm-1": 112, "symmetry": "B2u (∥ b)", "relative_intensity": 0, "raman_active": false, "kinetic_energy": "In 88%"}, {"frequency_cm-1": 117, "symmetry": "B1u (∥ c)", "relative_intensity": 15, "raman_active": false, "kinetic_energy": "O 50%, In 46%"}, {"frequency_cm-1": 125, "symmetry": "B2g", "relative_intensity": null, "raman_active": true, "kinetic_energy": "In 49%, Zn 26%, O 25%"}, {"frequency_cm-1": 128, "symmetry": "B3g", "relative_intensity": null, "raman_active": true, "kinetic_energy": "In 87%"}, {"frequency_cm-1": 136, "symmetry": "B1g", "relative_intensity": null, "raman_active": true, "kinetic_energy": "In 85%"}, {"frequency_cm-1": 143, "symmetry": "B2g", "relative_intensity": null, "raman_active": true, "kinetic_energy": "In 57%, Zn 37%"}, {"frequency_cm-1": 152, "symmetry": "B1u (∥ c)", "relative_intensity": 8, "raman_active": false, "kinetic_energy": "Zn 55%, In 29%, O 15%"}, {"frequency_cm-1": 168, "symmetry": "Ag", "relative_intensity": null, "raman_active": true, "kinetic_energy": "O 44%, In 40%, Zn 16%"}, {"frequency_cm-1": 170, "symmetry": "B3u (∥ a)", "relative_intensity": 2, "raman_active": false, "kinetic_energy": "O 58%, In 30%"}, {"frequency_cm-1": 179, "symmetry": "B3u (∥ a)", "relative_intensity": 0, "raman_active": false, "kinetic_energy": "Zn 56%, In 26%, O 18%"}, {"frequency_cm-1": 182, "symmetry": "B2g", "relative_intensity": null, "raman_active": true, "kinetic_energy": "In 87%"}, {"frequency_cm-1": 197, "symmetry": "B1u (∥ c)", "relative_intensity": 0, "raman_active": false, "kinetic_energy": "In 52%, Zn 33%, O 15%"}, {"frequency_cm-1": 206, "symmetry": "B2g", "relative_intensity": null, "raman_active": true, "kinetic_energy": "In 53%, Zn 33%"}, {"frequency_cm-1": 210, "symmetry": "B1u (∥ c)", "relative_intensity": 9, "raman_active": false, "kinetic_energy": "In 79%, O 19%"}, {"frequency_cm-1": 214, "symmetry": "Ag", "relative_intensity": null, "raman_active": true, "kinetic_energy": "In 49%, Zn 44%"}, {"frequency_cm-1": 222, "symmetry": "B3u (∥ a)", "relative_intensity": 2, "raman_active": false, "kinetic_energy": "In 79%, Zn 17%"}, {"frequency_cm-1": 257, "symmetry": "B2g", "relative_intensity": null, "raman_active": true, "kinetic_energy": "Zn 40%, In 40%, O 20%"}, {"frequency_cm-1": 269, "symmetry": "Ag", "relative_intensity": null, "raman_active": true, "kinetic_energy": "In 60%, O 28%"}, {"frequency_cm-1": 275, "symmetry": "B1u (∥ c)", "relative_intensity": 13, "raman_active": false, "kinetic_energy": "Zn 45%, In 35%, O 20%", "motion": "shifts ZnO₃ groups"}, {"frequency_cm-1": 282, "symmetry": "B3u (∥ a)", "relative_intensity": 1, "raman_active": false, "kinetic_energy": "In 37%, Zn 37%, O 26%"}, {"frequency_cm-1": 285, "symmetry": "B2g", "relative_intensity": null, "raman_active": true, "kinetic_energy": "O 57%, Zn 26%, In 17%"}, {"frequency_cm-1": 291, "symmetry": "B2u (∥ b)", "relative_intensity": 8, "raman_active": false, "kinetic_energy": "O 98%", "motion": "turns ZnO₃ groups"}, {"frequency_cm-1": 291, "symmetry": "Ag", "relative_intensity": null, "raman_active": true, "kinetic_energy": "Zn 39%, O 31%, In 30%"}, {"frequency_cm-1": 294, "symmetry": "B1g", "relative_intensity": null, "raman_active": true, "kinetic_energy": "O 96%", "motion": "turns ZnO₃ groups"}, {"frequency_cm-1": 300, "symmetry": "Au", "relative_intensity": null, "raman_active": false, "kinetic_energy": "O 94%", "motion": "turns ZnO₃ groups"}, {"frequency_cm-1": 313, "symmetry": "B3g", "relative_intensity": null, "raman_active": true, "kinetic_energy": "O 93%", "motion": "stretches In–O"}, {"frequency_cm-1": 328, "symmetry": "B1u (∥ c)", "relative_intensity": 39, "raman_active": false, "kinetic_energy": "O 87%", "motion": "stretches In–O"}, {"frequency_cm-1": 333, "symmetry": "Au", "relative_intensity": null, "raman_active": false, "kinetic_energy": "O 93%", "motion": "stretches In–O"}, {"frequency_cm-1": 334, "symmetry": "B2u (∥ b)", "relative_intensity": 30, "raman_active": false, "kinetic_energy": "O 94%", "motion": "stretches In–O"}, {"frequency_cm-1": 336, "symmetry": "Ag", "relative_intensity": null, "raman_active": true, "kinetic_energy": "O 97%", "motion": "stretches In–O"}, {"frequency_cm-1": 342, "symmetry": "B3g", "relative_intensity": null, "raman_active": true, "kinetic_energy": "O 97%", "motion": "stretches In–O"}, {"frequency_cm-1": 344, "symmetry": "B2g", "relative_intensity": null, "raman_active": true, "kinetic_energy": "O 99%", "motion": "stretches In–O"}, {"frequency_cm-1": 349, "symmetry": "B1g", "relative_intensity": null, "raman_active": true, "kinetic_energy": "O 99%", "motion": "stretches In–O"}, {"frequency_cm-1": 359, "symmetry": "Ag", "relative_intensity": null, "raman_active": true, "kinetic_energy": "O 84%", "motion": "stretches In–O"}, {"frequency_cm-1": 363, "symmetry": "B3u (∥ a)", "relative_intensity": 100, "raman_active": false, "kinetic_energy": "O 82%", "motion": "stretches In–O"}, {"frequency_cm-1": 372, "symmetry": "Au", "relative_intensity": null, "raman_active": false, "kinetic_energy": "O 86%", "motion": "stretches In–O"}, {"frequency_cm-1": 375, "symmetry": "B2u (∥ b)", "relative_intensity": 92, "raman_active": false, "kinetic_energy": "O 85%", "motion": "bends ZnO₃ groups"}, {"frequency_cm-1": 379, "symmetry": "B1u (∥ c)", "relative_intensity": 14, "raman_active": false, "kinetic_energy": "O 96%", "motion": "stretches In–O"}, {"frequency_cm-1": 381, "symmetry": "B1g", "relative_intensity": null, "raman_active": true, "kinetic_energy": "O 86%", "motion": "turns ZnO₃ groups"}, {"frequency_cm-1": 384, "symmetry": "B3u (∥ a)", "relative_intensity": 0, "raman_active": false, "kinetic_energy": "O 98%", "motion": "turns ZnO₃ groups"}, {"frequency_cm-1": 393, "symmetry": "B3g", "relative_intensity": null, "raman_active": true, "kinetic_energy": "O 90%", "motion": "stretches In–O"}, {"frequency_cm-1": 410, "symmetry": "B2g", "relative_intensity": null, "raman_active": true, "kinetic_energy": "O 97%", "motion": "stretches In–O"}, {"frequency_cm-1": 416, "symmetry": "Au", "relative_intensity": null, "raman_active": false, "kinetic_energy": "O 92%", "motion": "turns ZnO₃ groups"}, {"frequency_cm-1": 417, "symmetry": "B2u (∥ b)", "relative_intensity": 3, "raman_active": false, "kinetic_energy": "O 91%", "motion": "turns ZnO₃ groups"}, {"frequency_cm-1": 427, "symmetry": "B3g", "relative_intensity": null, "raman_active": true, "kinetic_energy": "O 91%", "motion": "stretches In–O"}, {"frequency_cm-1": 429, "symmetry": "B3u (∥ a)", "relative_intensity": 1, "raman_active": false, "kinetic_energy": "O 96%", "motion": "stretches In–O"}, {"frequency_cm-1": 429, "symmetry": "B1u (∥ c)", "relative_intensity": 8, "raman_active": false, "kinetic_energy": "O 90%", "motion": "stretches In–O"}, {"frequency_cm-1": 430, "symmetry": "Ag", "relative_intensity": null, "raman_active": true, "kinetic_energy": "O 97%", "motion": "stretches In–O"}, {"frequency_cm-1": 438, "symmetry": "B1g", "relative_intensity": null, "raman_active": true, "kinetic_energy": "O 92%", "motion": "stretches In–O"}, {"frequency_cm-1": 482, "symmetry": "B2g", "relative_intensity": null, "raman_active": true, "kinetic_energy": "O 89%", "motion": "bends ZnO₃ groups"}, {"frequency_cm-1": 507, "symmetry": "B3u (∥ a)", "relative_intensity": 5, "raman_active": false, "kinetic_energy": "O 92%", "motion": "stretches In–O"}, {"frequency_cm-1": 507, "symmetry": "Ag", "relative_intensity": null, "raman_active": true, "kinetic_energy": "O 95%", "motion": "stretches Zn–O antisymmetrically"}, {"frequency_cm-1": 516, "symmetry": "B1u (∥ c)", "relative_intensity": 19, "raman_active": false, "kinetic_energy": "O 94%", "motion": "stretches In–O"}, {"frequency_cm-1": 531, "symmetry": "B2g", "relative_intensity": null, "raman_active": true, "kinetic_energy": "O 96%", "motion": "stretches In–O"}, {"frequency_cm-1": 545, "symmetry": "Ag", "relative_intensity": null, "raman_active": true, "kinetic_energy": "O 96%", "motion": "stretches In–O"}, {"frequency_cm-1": 550, "symmetry": "B3u (∥ a)", "relative_intensity": 20, "raman_active": false, "kinetic_energy": "O 95%", "motion": "stretches In–O"}, {"frequency_cm-1": 558, "symmetry": "B1u (∥ c)", "relative_intensity": 20, "raman_active": false, "kinetic_energy": "O 94%", "motion": "stretches Zn–O antisymmetrically"}, {"frequency_cm-1": 618, "symmetry": "B2g", "relative_intensity": null, "raman_active": true, "kinetic_energy": "O 93%", "motion": "stretches Zn–O"}, {"frequency_cm-1": 646, "symmetry": "B3u (∥ a)", "relative_intensity": 9, "raman_active": false, "kinetic_energy": "O 96%", "motion": "stretches Zn–O"}, {"frequency_cm-1": 647, "symmetry": "B1u (∥ c)", "relative_intensity": 0, "raman_active": false, "kinetic_energy": "O 98%", "motion": "stretches Zn–O"}, {"frequency_cm-1": 668, "symmetry": "Ag", "relative_intensity": null, "raman_active": true, "kinetic_energy": "O 96%", "motion": "stretches Zn–O"}, {"frequency_cm-1": 671, "symmetry": "B2g", "relative_intensity": null, "raman_active": true, "kinetic_energy": "O 96%", "motion": "stretches Zn–O"}, {"frequency_cm-1": 686, "symmetry": "Ag", "relative_intensity": null, "raman_active": true, "kinetic_energy": "O 91%", "motion": "stretches Zn–O"}, {"frequency_cm-1": 686, "symmetry": "B2g", "relative_intensity": null, "raman_active": true, "kinetic_energy": "O 87%", "motion": "stretches Zn–O antisymmetrically"}, {"frequency_cm-1": 700, "symmetry": "B3u (∥ a)", "relative_intensity": 19, "raman_active": false, "kinetic_energy": "O 88%", "motion": "stretches Zn–O"}, {"frequency_cm-1": 707, "symmetry": "B1u (∥ c)", "relative_intensity": 3, "raman_active": false, "kinetic_energy": "O 86%", "motion": "stretches Zn–O antisymmetrically"}]}, "ground_state": {"method": "r²SCAN", "program": "dft", "energy_above_hull_meV_per_atom": 73, "magnetic_order": "none"}, "notes_on_the_results": {"notes": ["The second strongest line, at 375 cm⁻¹, is 92% as strong as the strongest, so a small error could make them change places.", "The Born charges, as means over directions and each element's atoms, are 2.04 for Zn, 3.26 for In and −2.14 for O. A line's dipole needn't follow from the mean Born charges, since their principal values run from 1.13 to 2.58 for Zn.", "The remaining notes are on the crystal's structure and ground state.", "Another structure of this formula, one from the Materials Project in space group Fd-3m, lies 40 meV per atom below the crystal."]}, "run_times": {"this_property": ["r²SCAN DFPT Γ-point phonons, permittivity and Born charges with their ground state (28 atoms, 90 k-points, further k-points of its own for the field's response): 3.9 min on 16 vCPUs (Intel Xeon)."]}}